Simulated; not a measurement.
{"formula": "TaNb4V", "space_group": "P4/mmm", "property": "magnetic ground state among collinear orders", "method": {"name": "r²SCAN", "program": "dft", "known_error": "On metals of V to Ni other than oxides and halides in our tests, it told rightly whether a magnet has a net moment or is an antiferromagnet in 82 of 96, made strong magnets' net moments 14% too large on average, and gave moments to 13 of 22 that have no magnetic order. Its competing phases and elements may have used any of our builds. Put on one zero, their energies agreed within 0.13 meV per atom in nine of ten, but about one magnetic run in fifty ended in another state."}, "notes": ["The moments are spins alone, and a site's is that within a sphere whose radius is about 0.4 of its atom's shortest bond.", "A label such as Nb2 counts that element's sites, in the structure's order.", "The values with spin–orbit coupling rest on a further run, with no atom moved and the spins started along c. All the others leave it out.", "Plain r²SCAN's moments in the antiferromagnetic metals that we tested were about right where the measured ones are large, but 1 to 2 μB too high where those are about 2 μB or less. Plain r²SCAN also gives moments, small or large, to many metals that have no magnetic order."], "caution": "Some of these results are doubtful; see the notes after them.", "structure": {"cell": {"a": 3.288, "c": 9.707}, "sites": [["Ta", "1a", 0, 0, 0], ["Nb", "2g", 0, 0, 0.339], ["Nb", "2h", 0.5, 0.5, 0.1715], ["V", "1d", 0.5, 0.5, 0.5]], "relaxed_in": "r²SCAN", "starting_structure": "a calculated one from the Alexandria database"}, "values": {"magnetic_order": "antiferromagnetic", "kind_of_order_is_decided_in_this_method": true, "net_moment_μB_per_formula_unit": 0.0, "site_moments_μB": {"Nb2": [0.08, -0.08], "V": [1.64, -1.64]}, "with_spin_orbit": {"sizes_of_spin_moments_μB": {"V": 1.65}}, "without_it_on_the_same_k_points": {"sizes_of_spin_moments_μB": {"V": 1.66}}, "list_of_orders": [{"order": "the ground state's order (spins opposed in all of the V–V pairs at 3.26 Å and none at 9.78 Å)", "energy_meV_per_magnetic_atom": -48}, {"order": "spins opposed in all of the V–V pairs at 3.26 Å and half at 9.78 Å", "energy_meV_per_magnetic_atom": -43}, {"order": "spins opposed in half of the V–V pairs at 3.26 Å and none at 9.78 Å", "energy_meV_per_magnetic_atom": -38}, {"order": "spins opposed in all of the V–V pairs at 3.26 Å and all at 9.78 Å", "energy_meV_per_magnetic_atom": -32}, {"order": "parallel spins (1.2 μB on V)", "energy_meV_per_magnetic_atom": 0}]}, "ground_state": {"method": "r²SCAN", "program": "dft", "energy_above_hull_meV_per_atom": 54}, "notes_on_the_results": {"notes": ["By their coarse meshes of k-points, the list's energies can be several meV off.", "Spins are opposed in all of the V–V pairs at 3.29 Å and in none at 4.65 Å. The spins form alternating (110) layers, 2.3 Å apart.", "This is the lowest state found from nine collinear starts. The list's distances and energies, per V, are from rougher runs with fewer k-points, on the structure relaxed from parallel spins. With the two compared states relaxed and with the full k-points, this state lies 57 meV per V below parallel spins. The list leaves out further states, from −1.2 up."]}}